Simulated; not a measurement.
{"formula": "LaNi2Si3", "space_group": "I4/mmm", "property": "orbital make-up of the electronic states", "method": {"name": "r²SCAN, with Löwdin's projections of the states", "program": "our DFT code", "known_error": "In our tests on 61 crystals, our DFT code and VASP agreed within 0.05 eV on a centre and 1 point on a share nine times in ten, but another choice of orbitals often changes a share by 10 to 60% of itself, and typically moves a centre by 0.1 eV, or by 0.3 for an early metal's d and 0.7 for a metal's p."}, "notes": ["Our DFT code projects the states on free atoms' orbitals, made orthogonal by Löwdin's method, and our own script averages over energy, so counts and shares are approximate.", "A shell's centre is the mean energy of the middle 80% of its filled states, over all its element's atoms, and its marks are the means around their 10% and 90% points. Its count includes its share of the bonds, so a formally empty shell has one too.", "Energies are from the Fermi level, and states are counted down to −12 eV, or −17 for La 5d and Si 3p. A shell may have gaps between its marks, so its centre is a mean and needn't be a level. Weight in a distant band can pull a mark far out, and the centre too.", "Densities of states are of both spins, and are converged to about 5%, except beside narrow peaks and in dips. Those at the Fermi level are averaged over about 0.1 eV, so beside a steep edge they take in its tail.", "The rest of the states lies in shells that aren't named, such as most elements' outer s, or in no orbital, as between the atoms. Most metals' empty p shells aren't projected on, so their neighbours' counts and shares take in part of that weight.", "The d shell of La is wide enough to take in part of the neighbours' states, so its weight in the filled states and at the Fermi level can be too high.", "The f shell of La is empty in the free atom, so its count is mixed in from other states, and its weight in the filled states and at the Fermi level depends much on the projection."], "values": {"filled_shells": {"La 5d": {"electrons_per_atom": 2.4, "centre_eV": -2.89, "lower_mark_eV": -8.0, "upper_mark_eV": -0.3}, "La 4f": {"electrons_per_atom": 0.2, "centre_eV": -2.02, "lower_mark_eV": -5.3, "upper_mark_eV": -0.3}, "Ni 3d": {"electrons_per_atom": 8.9, "centre_eV": -2.26, "lower_mark_eV": -3.7, "upper_mark_eV": -1.0}, "Si 3p": {"electrons_per_atom": 2.9, "centre_eV": -3.4, "lower_mark_eV": -7.9, "upper_mark_eV": -0.7}}, "states_at_the_fermi_level_per_eV_per_atom": 0.51, "mean_states_per_eV_per_atom_in_ranges_from_the_fermi_level": {"−1.5 to 0 eV": 0.71, "−0.3 to 0 eV": 0.56, "0 to 0.3 eV": 0.53, "0 to 1.5 eV": 0.32}, "shares_at_the_fermi_level_percent": {"Ni 3d": 34, "Si 3p": 29, "La 5d": 23, "La 4f": 3, "the rest": 10}, "states_at_the_fermi_level_per_eV_per_atom_of_its_element": {"La 5d": 0.71, "La 4f": 0.086, "Ni 3d": 0.52, "Si 3p": 0.3}}, "structure": {"cell": {"a": 4.024, "c": 24.207}, "sites": [["La", "4e", 0, 0, 0.1498], ["Ni", "4d", 0, 0.5, 0.25], ["Ni", "4e", 0, 0, 0.405], ["Si", "4e", 0, 0, 0.2999], ["Si", "8g", 0, 0.5, 0.0488]], "relaxed_in": "r²SCAN", "starting_structure": "a calculated one from the Alexandria database"}, "ground_state": {"method": "r²SCAN", "program": "our DFT code", "energy_above_hull_meV_per_atom": 100, "magnetic_order": "none"}, "notes_on_the_results": {"notes": ["Within 1.5 eV of the Fermi level the density of states, per eV and atom and averaged over about 0.1 eV, is highest (1.20) at the lower end of that range. Within 1.5 eV of the Fermi level it is lowest (0.23) at +1.15 eV."]}, "run_times": {"this_property": ["Our DFT code, r²SCAN single point with density of states (12 atoms, 9×9×9 k-mesh, 17×17×17 k-mesh for the density of states): 23 s on 16 vCPUs (AMD EPYC)."]}}